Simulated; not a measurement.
{"formula": "Ba3Bi2TeO9", "space_group": "P-3c1", "property": "spin–orbit splittings at the band edges", "method": {"name": "r²SCAN with spin–orbit coupling", "program": "dft", "known_error": "In our tests on 11 semiconductors with no atom heavier than tellurium, r²SCAN's split-off energies were typically 5% under the measured ones (in Carrier and Wei, arXiv:cond-mat/0403409), while its gaps are usually too narrow, and its spin splittings have had only one test against measurement (Sakano et al., arXiv:1205.3005)."}, "notes": ["The bands, and so the gap, were made self-consistent with spin–orbit coupling, with no atom moved.", "The crystal has an inversion, which with time reversal keeps every level twofold, so no band's spins are split.", "Coordinates of k are in the reciprocal axes of the conventional cell.", "The remaining notes are on the crystal's structure and ground state.", "With spin–orbit coupling a gap in r²SCAN is usually too narrow, so it needn't be nearer the real one than the gap without."], "structure": {"cell": {"a": 6.212, "c": 14.819}, "sites": [["Ba", "2a", 0, 0, 0.25], ["Ba", "4d", "1/3", "2/3", 0.081], ["Bi", "4d", "1/3", "2/3", 0.3324], ["Te", "2b", 0, 0, 0], ["O", "6f", 0.4459, 0, 0.25], ["O", "12g", 0.0759, 0.2857, 0.9248]], "relaxed_in": "r²SCAN", "starting_structure": "a measured one from the Crystallography Open Database"}, "values": {"r²SCAN_gap_without_the_coupling_eV": 2.61, "r²SCAN_gap_with_the_coupling_eV": 1.77, "valence_top_at": "near k = (0.01, 0.26, 0.17)", "conduction_bottom_at": "Γ", "valence_spin_splitting_meV": 0, "valence_spin_splitting_coefficient_α_eV_Å": 0, "conduction_spin_splitting_meV": 0, "conduction_spin_splitting_coefficient_α_eV_Å": 0}, "ground_state": {"method": "r²SCAN", "program": "dft", "energy_above_hull_meV_per_atom": 0, "magnetic_order": "none"}, "notes_on_the_results": {"notes": ["Without the coupling, neither edge is a threefold level that lies clear of the other bands, so no split-off energy is given.", "The remaining notes are on the crystal's structure and ground state.", "Without spin–orbit coupling, a wide gap in r²SCAN of an oxide of Bi is typically within about 10% of the measured edge of absorption."]}, "run_times": {"this_property": ["r²SCAN+SOC single point with band energies (30 atoms, 36 k-points, with a search for the band edges over many further k-points): 37 s on 16 vCPUs (AMD EPYC)."]}}